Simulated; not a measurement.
{"formula": "TaIrZn", "space_group": "P-62m", "property": "plasma frequency and Fermi velocity", "method": {"name": "r²SCAN", "program": "The DFT code and BoltzTraP2 26.3.1", "known_error": "In our tests on 28 metals, its plasma frequencies missed the measured ones by 13% in the median and were mostly too high, most of all in the magnets Fe and FeSn, at 1.7 and 2.6 times the measured."}, "notes": ["BoltzTraP2 interpolated the bands from 144 irreducible k-points. The sums over the Fermi surface are at 300 K, without spin–orbit coupling. The plasma frequency is Drude's, unscreened. All electrons are taken to have one mean free path λ, which isn't calculated. Correlations that make electrons heavier are left out."], "caution": "The crystal's structure or ground state is in some doubt; see the notes after the results.", "structure": {"cell": {"a": 7.37, "c": 2.908}, "sites": [["Ta", "3f", 0.3678, 0, 0], ["Ir", "1a", 0, 0, 0], ["Ir", "2d", "1/3", "2/3", 0.5], ["Zn", "3g", 0.7067, 0, 0.5]], "relaxed_in": "r²SCAN", "starting_structure": "a calculated one from the Alexandria database"}, "values": {"plasma_frequency_eV": 3.49, "rms_fermi_velocity_1e5_m_per_s": 3.08, "resistivity_times_mean_free_path_1e-16_ohm_m2": 14.4, "lowest_plasma_frequency_eV": 2.96, "highest_plasma_frequency_eV": 4.36, "resistivity_times_mean_free_path_along_best_axis_1e-16_ohm_m2": 9.08, "resistivity_times_mean_free_path_along_worst_axis_1e-16_ohm_m2": 20.3}, "ground_state": {"method": "r²SCAN", "program": "dft", "energy_above_hull_meV_per_atom": 35, "magnetic_order": "none"}, "notes_on_the_results": {"notes": ["The plasma frequency is 2.96 eV in the ab plane and 4.36 along c, with a root mean square of 3.49. On their own k-mesh, these sums have 0.75 states per eV and atom at the Fermi level.", "The resistivity times λ is 20.3 × 10⁻¹⁶ Ω m² in the ab plane and 9.08 along c, with a harmonic mean of 14.4.", "The remaining notes are on the crystal's structure and ground state.", "The crystal lies 35 meV per atom above another structure of this formula, one from Alexandria in space group Cmcm."]}, "run_times": {"this_property": ["r²SCAN single point with band energies, 2 runs (9 atoms, 378 k-points): 14 s (bands at 72 k-points) and 54 s (bands at 144 k-points) on 4 vCPUs (Intel Xeon).", "r²SCAN single point with band energies (9 atoms, 378 k-points, bands at 320 k-points): 30 s on 16 vCPUs (Intel Xeon).", "BoltzTraP2, band interpolation and Boltzmann transport, 2 runs (9 atoms, 8 bands): 6 s (72 irreducible k-points) and 7 s (144 irreducible k-points) on 4 vCPUs (AMD EPYC).", "Together these used 13 vCPU-minutes."]}}